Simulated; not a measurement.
{"formula": "CaSnP", "space_group": "P4/nmm", "property": "Mössbauer parameters", "of": {"nucleus": "119Sn"}, "method": {"name": "r²SCAN+rVV10", "program": "dft", "known_error": "In our tests its isomer shifts missed 27 measured ones by 0.12 mm/s on average, and its splittings were typically a quarter off, and too large for tin(II)."}, "notes": ["The parameters are for atoms at rest. Velocities are for the γ ray of 23.87 keV. The splitting has the sign of eQVzz, for the excited level's tabulated quadrupole moment Q of −132 mb (Stone, IAEA, INDC(NDS)-0833, 2021).", "The isomer shift is against CaSnO₃ or SnO₂, from the density at the nucleus by a straight line that is fitted to the measured shifts of 27 sites. How well it ranks similar crystals hasn't been tested.", "Spin–orbit coupling is left out, which can move the gradients at and beside Sn. In our tests it moved some heavy elements' by next to nothing, and Bi's in Bi₂Se₃ by over half."], "values": {"sites": {"Sn": {"isomer_shift_mm_per_s": 2.23, "quadrupole_splitting_mm_per_s": 1.2, "Vzz_1e21_V_per_m2": -14.5, "asymmetry": 0, "Vzz_axis": "along c (towards a neighbouring P)"}}}, "structure": {"origin_choice": 2, "cell": {"a": 4.162, "c": 8.775}, "sites": [["Ca", "2c", 0.25, 0.25, 0.1587], ["Sn", "2c", 0.25, 0.25, 0.5504], ["P", "2c", 0.25, 0.25, 0.8306]], "relaxed_in": "r²SCAN+rVV10", "starting_structure": "a calculated one, made by putting other elements into a structure from the Materials Project or the Crystallography Open Database and relaxing it with the learned potential PET-OMat"}, "ground_state": {"method": "r²SCAN+rVV10", "program": "dft", "energy_above_hull_meV_per_atom": 0, "magnetic_order": "none"}, "notes_on_the_results": {"notes": ["By Löwdin's projections, Sn's valence shell holds 1.45 s and 2.50 p electrons, of which the p orbital along the axis of Vzz holds 0.86 electrons, and the two across it 0.82 each on average. These counts move charge from anions to cations, so they compare only between sites with like neighbours, and to about 0.03 electron. In our tests an imbalance of under 0.2 electron followed the gradient poorly. In a few test crystals an s electron was worth about +3.6 mm/s of shift, and a p electron −0.4."]}, "run_times": {"this_property": ["r²SCAN+rVV10 single point with electric field gradients (6 atoms, 2,700 k-points): 8 s on 16 vCPUs (AMD EPYC).", "r²SCAN+rVV10 single point with electric field gradients (6 atoms, 1,210 k-points): 10 s on 4 vCPUs (AMD EPYC).", "r²SCAN+rVV10 single point (6 atoms, 576 k-points): 13 s on 4 vCPUs (AMD EPYC).", "Together these used 3.7 vCPU-minutes."]}}